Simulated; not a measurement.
{"formula": "Mg3Ir2Ga", "space_group": "Fd-3m", "property": "electric field gradients and quadrupole couplings", "method": {"name": "r²SCAN", "program": "dft", "known_error": "These runs use's own PAW data, which differ from the ground state's."}, "notes": ["The gradients are for atoms at rest. Vzz is the tensor's principal value of largest size. A coupling is the size of eQVzz/h, for the isotope's tabulated quadrupole moment Q (Stone, IAEA, INDC(NDS)-0833, 2021).", "Spin–orbit coupling is left out, which can move the gradients at and beside Ir. In our tests it moved some heavy elements' by next to nothing, and Bi's in Bi₂Se₃ by over half."], "caution": "Some of these results are doubtful; see the notes after them.", "values": {"sites": {"Mg": {"Vzz_1e21_V_per_m2": -2.82, "asymmetry": 0.27, "isotope": "25Mg", "quadrupole_coupling_size_MHz": 13.6, "highest_NQR_line_MHz": 4.02}, "Ir": {"Vzz_1e21_V_per_m2": -16.7, "asymmetry": 0.0, "Vzz_axis": "along ⟨111⟩", "isotope": "191Ir", "quadrupole_coupling_size_MHz": 329, "highest_NQR_line_MHz": 164}, "Ga": {"Vzz_1e21_V_per_m2": -5.04, "asymmetry": 0.0, "isotope": "69Ga", "quadrupole_coupling_size_MHz": 20.8, "highest_NQR_line_MHz": 10.4}}}, "structure": {"origin_choice": 2, "cell": {"a": 11.727}, "sites": [["Mg", "48f", 0.4245, 0.125, 0.125], ["Ir", "32e", 0.2135, 0.2135, 0.2135], ["Ga", "16c", 0, 0, 0]], "relaxed_in": "r²SCAN", "starting_structure": "a guess, made by putting other elements into another crystal's structure, and relaxing or resizing it with learned potentials"}, "ground_state": {"method": "r²SCAN", "program": "dft", "energy_above_hull_meV_per_atom": 0, "magnetic_order": "none"}, "notes_on_the_results": {"notes": ["Among the atoms of Ir, Vzz lies along 4 different directions.", "By Löwdin's projections in the DFT code, Ir's d orbitals hold 8.48 electrons, and dxy + dx²−y² − (dxz + dyz)/2 − dz² is +0.06, with z along the axis of Vzz. These counts move charge from anions to cations, so they compare only between sites with like neighbours, and to about 0.03 electron. A positive imbalance makes Vzz more positive, but uneven p orbitals, which aren't counted, often outweigh it.", "The gradient at Ir is less sure than the known error says.", "At Mg and Ga, a coarser mesh of k-points may change the gradient by up to a quarter, or by 0.04 × 10²¹ V/m² where it is small."]}, "run_times": {"this_property": ["r²SCAN single point with electric field gradients (24 atoms, 8×8×8 k-mesh): 2.2 min on 4 vCPUs (Intel Xeon).", "r²SCAN single point with electric field gradients on a coarser k-mesh as a check (24 atoms, 6×6×6 k-mesh): 28 s on 4 vCPUs (Intel Xeon).", "r²SCAN single point (24 atoms, 6×6×6 k-mesh): 33 s on 4 vCPUs (AMD EPYC).", "Together these used 13 vCPU-minutes."]}}